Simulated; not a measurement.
{"formula": "Ba2MgPoO6", "space_group": "Fm-3m", "property": "electric field gradients and quadrupole couplings", "method": {"name": "r²SCAN", "program": "dft", "known_error": "In our tests on 74 crystals, 83 quadrupole couplings of various elements lay typically 10% from the measured ones, and within 25% four times in five, though small ones can be far off."}, "notes": ["The gradients are for atoms at rest. Vzz is the tensor's principal value of largest size. A coupling is the size of eQVzz/h, for the isotope's tabulated quadrupole moment Q (Stone, IAEA, INDC(NDS)-0833, 2021).", "Spin–orbit coupling is left out, which can move the gradients at and beside Po. In our tests it moved some heavy elements' by next to nothing, and Bi's in Bi₂Se₃ by over half.", "The remaining notes are on the crystal's structure and ground state.", "Nearly all the compounds of Po from which the hull is built are copies of like elements' compounds, so a missing competing phase is likelier than usual."], "caution": "The crystal's structure or ground state is in some doubt; see the notes after the results.", "values": {"sites": {"Ba": {"Vzz_1e21_V_per_m2": 0.0}, "Mg": {"Vzz_1e21_V_per_m2": 0.0}, "Po": {"Vzz_1e21_V_per_m2": 0.0}, "O": {"Vzz_1e21_V_per_m2": 11.9, "asymmetry": 0.0, "Vzz_axis": "along ⟨100⟩ (along its bonds to Mg and Po)", "isotope": "17O", "quadrupole_coupling_size_MHz": 7.34, "highest_NQR_line_MHz": 2.2}}}, "structure": {"cell": {"a": 8.296}, "sites": [["Ba", "8c", 0.25, 0.25, 0.25], ["Mg", "4a", 0, 0, 0], ["Po", "4b", 0.5, 0.5, 0.5], ["O", "24e", 0.2539, 0, 0]], "relaxed_in": "r²SCAN", "starting_structure": "a guess, made by putting other elements into another crystal's structure, with its cell estimated from like compounds, by learned potentials and a fit to DFT's volumes"}, "ground_state": {"method": "r²SCAN", "program": "dft", "energy_above_hull_meV_per_atom": 0, "magnetic_order": "none"}, "notes_on_the_results": {"notes": ["Among the atoms of O, Vzz lies along 3 different directions.", "By Löwdin's projections, O's p orbital along the axis of Vzz holds 1.51 electrons, and the two across it 1.79 each on average. These counts move charge from anions to cations, so they compare only between sites with like neighbours, and to about 0.03 electron. In our tests such counts followed large changes of a gradient, but not always those of about 10%.", "The remaining notes are on the crystal's structure and ground state.", "Spin–orbit coupling narrows the gap in r²SCAN little, if at all. In our tests on such compounds of Pb, Bi or Po, that gap was typically 20 to 30% narrower than HSE06's, which may itself be too wide."]}, "run_times": {"this_property": ["r²SCAN single point with electric field gradients (10 atoms, 7×7×7 k-mesh): 9 s on 4 vCPUs (Intel Xeon).", "r²SCAN single point (10 atoms, 7×7×7 k-mesh): 14 s on 4 vCPUs (Intel Xeon).", "Together these used 92 vCPU-seconds."]}}